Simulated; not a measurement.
{"formula": "Y3VO7", "space_group": "C222_1", "property": "spin–orbit splittings at the band edges", "method": {"name": "r²SCAN with spin–orbit coupling", "program": "dft", "known_error": "In our tests on 11 semiconductors with no atom heavier than tellurium, r²SCAN's split-off energies were typically 5% under the measured ones (in Carrier and Wei, arXiv:cond-mat/0403409), while its gaps are usually too narrow, and its spin splittings have had only one test against measurement (Sakano et al., arXiv:1205.3005)."}, "notes": ["The bands, and so the gap, were made self-consistent with spin–orbit coupling, with no atom moved.", "Coordinates of k are in the reciprocal axes of the conventional cell.", "The remaining notes are on the crystal's structure and ground state.", "The gap in r²SCAN is typically 20 to 30% too narrow, by our tests."], "structure": {"cell": {"a": 7.475, "b": 10.297, "c": 7.247}, "sites": [["Y", "4a", 0.05, 0, 0], ["Y", "8c", 0.2308, 0.2721, 0.7623], ["V", "4a", 0.5089, 0, 0], ["O", "4b", 0, 0.1292, 0.25], ["O", "4b", 0, 0.5578, 0.25], ["O", "4b", 0, 0.8596, 0.25], ["O", "8c", 0.164, 0.3763, 0.0478], ["O", "8c", 0.1975, 0.3767, 0.4792]], "relaxed_in": "r²SCAN", "starting_structure": "a guess, made by putting other elements into another crystal's structure, and relaxing or resizing it with learned potentials"}, "values": {"r²SCAN_gap_without_the_coupling_eV": 1.84, "r²SCAN_gap_with_the_coupling_eV": 1.84, "valence_top_at": "zone-boundary point k = (0, 1, 0)", "conduction_bottom_at": "Γ", "valence_spin_splitting_meV": 0, "valence_spin_splitting_coefficient_α_eV_Å": "under 0.05", "conduction_spin_splitting_meV": 0, "conduction_spin_splitting_coefficient_α_eV_Å": "under 0.05"}, "ground_state": {"method": "r²SCAN", "program": "dft", "energy_above_hull_meV_per_atom": 71, "magnetic_order": "none"}, "notes_on_the_results": {"notes": ["Without the coupling, neither edge is a threefold level that lies clear of the other bands, so no split-off energy is given.", "Spins at the valence edge: the band's two branches lie within 1 meV of each other. Near the zone-boundary point k = (0, 1, 0) they have no splitting that is linear in k, or one with a coefficient under 0.05 eV Å. The fit gives about 0.008, which is too small to be resolved here.", "Spins at the conduction edge: the band's two branches lie within 1 meV of each other. Near Γ they have no splitting that is linear in k, or one with a coefficient under 0.05 eV Å. The fit gives about 0.025, which is too small to be resolved here.", "The remaining notes are on the crystal's structure and ground state.", "An estimate puts this formula's other structure higher. It rests on a stored DFT result in the DFT code's r²SCAN+rVV10, shifted by a fit to the scale of the DFT code's r²SCAN. Only the shift depends on a structure that a learned potential relaxed."]}, "run_times": {"this_property": ["r²SCAN+SOC single point with band energies (22 atoms, 36 k-points, with a search for the band edges over many further k-points): 76 s on 16 vCPUs (AMD EPYC)."]}}